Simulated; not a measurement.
{"formula": "Ca2HgAs2", "space_group": "Cmc2_1", "property": "electric field gradients and quadrupole couplings", "method": {"name": "r²SCAN+rVV10", "program": "dft", "known_error": "These runs use's own PAW data, which differ from the ground state's."}, "notes": ["The gradients are for atoms at rest. Vzz is the tensor's principal value of largest size. A coupling is the size of eQVzz/h, for the isotope's tabulated quadrupole moment Q (Stone, IAEA, INDC(NDS)-0833, 2021). A site's number counts its element's sites in the structure's order.", "Spin–orbit coupling is left out, which can move the gradients at and beside Hg. In our tests it moved some heavy elements' by next to nothing, and Bi's in Bi₂Se₃ by over half.", "We haven't compared a gradient at Hg with measurement, so the known error doesn't cover it.", "The remaining notes are on the crystal's structure and ground state.", "Without spin–orbit coupling, a narrow gap in r²SCAN+rVV10 of a compound of Sb, Te, Hg or Tl can be too wide as well as too narrow."], "caution": "Some of these results are doubtful; see the notes after them.", "values": {"sites": {"Ca1": {"Vzz_1e21_V_per_m2": 0.66, "asymmetry": 0.04, "isotope": "43Ca", "quadrupole_coupling_size_MHz": 0.655, "highest_NQR_line_MHz": 0.14}, "Ca2": {"Vzz_1e21_V_per_m2": 1.45, "asymmetry": 0.35, "isotope": "43Ca", "quadrupole_coupling_size_MHz": 1.43, "highest_NQR_line_MHz": 0.303}, "Hg": {"Vzz_1e21_V_per_m2": 13.9, "asymmetry": 0.48, "Vzz_axis": "at 81° to its shortest bond (to As)", "isotope": "201Hg", "quadrupole_coupling_size_MHz": 130, "highest_NQR_line_MHz": 67.4}, "As1": {"Vzz_1e21_V_per_m2": -16.2, "asymmetry": 0.25, "isotope": "75As", "quadrupole_coupling_size_MHz": 122, "highest_NQR_line_MHz": 61.4}, "As2": {"Vzz_1e21_V_per_m2": 14.4, "asymmetry": 0.9, "isotope": "75As", "quadrupole_coupling_size_MHz": 108, "highest_NQR_line_MHz": 61.1}}}, "structure": {"cell": {"a": 4.297, "b": 16.412, "c": 7.06}, "sites": [["Ca", "4a", 0, 0.0303, 0], ["Ca", "4a", 0, 0.1993, 0.3468], ["Hg", "4a", 0, 0.4007, 0.1673], ["As", "4a", 0, 0.1813, 0.7824], ["As", "4a", 0, 0.4335, 0.7853]], "relaxed_in": "r²SCAN+rVV10", "starting_structure": "a calculated one, made by putting other elements into a structure from the Materials Project or the Crystallography Open Database and relaxing it with the learned potential PET-OMat"}, "ground_state": {"method": "r²SCAN+rVV10", "program": "dft", "energy_above_hull_meV_per_atom": 0, "magnetic_order": "none"}, "notes_on_the_results": {"notes": ["Where the asymmetry is near 1, Vzz's sign and axis say little."]}, "run_times": {"this_property": ["r²SCAN+rVV10 single point with electric field gradients (10 atoms, 162 k-points): 42 s on 4 vCPUs (Intel Xeon)."]}}